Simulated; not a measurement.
{"formula": "ThO2", "space_group": "Fm-3m", "property": "Seebeck coefficient against doping and temperature", "of": {"carriers": "holes"}, "method": {"name": "Boltzmann equation at a constant relaxation time, on r²SCAN's bands with spin–orbit coupling", "program": "The DFT code and BoltzTraP2 26.3.1", "known_error": "In our only tests with gaps over 1 eV in r²SCAN, on three oxides and TiCoSb, whose gaps reach 2.2 eV, it fell short of all 14 measured coefficients, typically by a third."}, "notes": ["BoltzTraP2 interpolated the bands from 203 k-points that symmetry leaves distinct, and misses further points near the edges by about 1 meV.", "Each mass is that of one parabolic band with as many holes and the same conductivity or Seebeck coefficient.", "While one sign of carrier conducts, the coefficient depends on how the relaxation time changes with energy, and not on its length. The second set of values has scattering in proportion to the density of states, which in doped crystals missed measurements by more, nearly always falling short, and sometimes had the wrong sign.", "Doping only moves the Fermi level in the static crystal's bands, which is crude at 10²¹ per cm³. Phonon drag and polarons are left out, and whether the crystal can be so doped or so heated isn't calculated.", "The remaining notes are on the crystal's structure and ground state.", "The gap in r²SCAN is typically 20 to 30% too narrow, by our tests."], "caution": "Some of these results are doubtful; see the notes after them.", "structure": {"cell": {"a": 5.602}, "sites": [["Th", "4a", 0, 0, 0], ["O", "8c", 0.25, 0.25, 0.25]], "relaxed_in": "r²SCAN", "starting_structure": "a measured one from the Crystallography Open Database"}, "values": {"net_doping_per_cm3": [1e+18, 1e+19, 1e+20, 1e+21], "seebeck_coefficient_microvolt_per_K": {"300 K": [756, 558, 361, 177], "600 K": [850, 651, 454, 260], "900 K": [892, 694, 495, 298]}, "seebeck_coefficient_with_scattering_by_density_of_states_microvolt_per_K": {"300 K": [697, 499, 303, 123], "600 K": [789, 591, 393, 202], "900 K": [848, 650, 452, 258]}, "conductivity_over_relaxation_time_1e18_per_ohm_m_s": {"300 K": [0.02, 0.2, 2.0, 19], "600 K": [0.017, 0.17, 1.7, 17], "900 K": [0.015, 0.15, 1.5, 14]}, "fermi_level_below_the_valence_band_top_eV": {"300 K": [-0.16, -0.1, -0.04, 0.03], "600 K": [-0.38, -0.27, -0.15, -0.02], "900 K": [-0.63, -0.45, -0.27, -0.09]}, "conductivity_mass_in_electron_masses": {"300 K": [1.4, 1.4, 1.4, 1.5], "600 K": [1.6, 1.6, 1.6, 1.7], "900 K": [1.9, 1.9, 1.9, 2.0]}, "seebeck_mass_in_electron_masses": {"300 K": [7.7, 7.7, 7.7, 7.8], "600 K": [7.9, 7.9, 7.9, 7.9], "900 K": [7.3, 7.3, 7.3, 7.2]}, "highest_power_factor_over_relaxation_time_1e10_W_per_m_K2_s": {"300 K": 61, "600 K": 110, "900 K": 130}, "doping_at_that_power_factor_per_cm3": {"300 K": 1e+21, "600 K": 1e+21, "900 K": 1e+21}, "seebeck_coefficient_at_that_power_factor_microvolt_per_K": {"300 K": 177, "600 K": 260, "900 K": 298}, "gap_of_these_bands_eV": 4.9}, "ground_state": {"method": "r²SCAN", "program": "dft", "energy_above_hull_meV_per_atom": 0, "magnetic_order": "none"}, "notes_on_the_results": {"notes": ["The bands have a gap of 4.90 eV, against a gap of 4.91 eV without spin–orbit coupling. r²SCAN puts empty f bands too low and filled ones too high, so these results would be unreliable if the narrow f bands of Th lay near a band edge, which this calculation doesn't tell.", "Within 0.3 eV of their top, the valence bands have maxima at a point near k = (0.53, 0.53, 0) (12 valleys) and at a point near k = (0.64, 0, 0) (6 valleys, 0.13 eV lower). Here k is in the reciprocal axes of the conventional cell. Valleys with a barrier of under 15 meV between them count as one.", "The highest power factor is sought among the dopings of 10¹⁷ to 10²¹ per cm³ that give the coefficient the carriers' own sign, and leave the Fermi level within 0.5 eV of the gap. At 300, 600 and 900 K it is still rising at one of those limits."]}, "run_times": {"this_property": ["r²SCAN+SOC single point with band energies, 3 runs (3 atoms, 6×6×6 k-mesh): from 6 s (bands at 8 k-points) to 12 s (bands at 186 k-points) on 4 vCPUs (AMD EPYC), summing to 25 s.", "BoltzTraP2, band interpolation and Boltzmann transport (3 atoms, 7 bands, 203 irreducible k-points): 10 s on 4 vCPUs (AMD EPYC).", "BoltzTraP2, band interpolation and search for valleys (3 atoms, 7 bands, 203 irreducible k-points): 5 s on 4 vCPUs (AMD EPYC).", "Together these used 2.7 vCPU-minutes."]}}